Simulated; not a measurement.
{"molecule": "YCl2(SMe)", "what": "The cross section and rate for the ionisation of dichloro(methanethiolato)yttrium by electrons, with its polarisability, in the gas", "formula": "CH3Cl2SY", "ligands": {"SMe": "methanethiolato"}, "about": "Each species is calculated as one molecule in vacuum, in its lowest form found. Molecules are chosen to fill series, and some have never been made.", "series": ["The ions of MCl2(SMe), in the gas", "The ions of YCl2X, in the gas", "The ions of YCl₃₋ₙ(SMe)ₙ, in the gas"], "method": {"structure": "The lowest form found of the neutral, a singlet, from starts that the learned potential OrbMol-v2 proposed. It was relaxed in ωB97X-D3(BJ), in PySCF.", "cross_section": "The binary-encounter-Bethe (BEB) model of Kim and Rudd (Phys. Rev. A 50, 3954), a formula with no fitted constant, on the binding and kinetic energies of Hartree–Fock orbitals from PySCF 2.15.1. Those are in def2-TZVP. The level with the largest share (96%) of the orbital that ωB97X-D3(BJ)'s ion lacks is moved to ωB97M-V's vertical ionisation energy, as is any that lies above that, and the others keep Hartree–Fock's energies, which are often too deep. The rates depend strongly on those levels, so they're rougher than the peak. It's the total over all the ions that a collision gives, but leaves out excitation followed by autoionisation. Orbitals of like energies are listed together. Atoms beyond Ne have that basis uncontracted, and SBKJC core potentials, after Huo and Kim (Chem. Phys. Lett. 319, 576). Ionisation from those cores is left out.", "on_G₀W₀'s_levels": "The same sum, on ωB97X-D3(BJ)'s orbitals in that basis, with their binding energies from PySCF's G₀W₀ (density-fitted, by analytic continuation), and with no level moved. Each estimates a band of the photoelectron spectrum, without spin–orbit coupling, though beyond about 20 eV a real band often breaks up into satellites. Levels that DFT puts deeper than 40 eV only keep DFT's energies, and are marked so. A level's make-up is Löwdin's, in the free atoms' orbitals.", "dipole_and_polarisability": "ωB97M-V without its VV10 term, in PySCF, with all electrons in x2c-TZVPPall and diffuse functions. The polarisability is the electronic part alone, from the dipole in small static fields."}, "checks_against_measurements": ["On 1 measured peak cross section of a transition metal's compound, BEB on Hartree–Fock's levels is off by 0.30 Å² (2.0%), but that is too few to judge. BEB on G₀W₀'s levels is off by 9.7%.", "The rates, and the cross sections away from the peak, aren't checked.", "On 23 measured first photoelectron bands of transition metals' compounds (mostly closed shells), G₀W₀ is off by a mean of 0.25 eV (2.6%) and at most 0.7 eV, which passes the limit of 5% that was set beforehand. Their deeper levels aren't checked.", "On 16 measured polarisabilities (of hydrides, halides, three metallocenes and OsO4), ωB97M-V is off by a mean of 0.31 Å³ (3.6%), which passes the limit of 6% that was set beforehand, as do its trends. It had no case like this one, so this counts as unchecked."], "vertical_ionisation_energy_eV": {"ωB97M-V": 9.35, "PBE0-D3(BJ)": 9.26, "r²SCAN-D4": 9.21, "B2GP-PLYP-D3(BJ)": 9.32, "CCSD(T)": 9.42}, "Hartree–Fock_orbitals_[binding_eV,kinetic_eV,electrons]": [[9.9, 18.8, 2, "moved to the ionisation energy"], [10.5, 22.7, 2], [12.4, 22.3, 4], [12.6, 21.5, 4], [13.0, 25.5, 2], [13.5, 24.1, 4], [16.5, 25.0, 4], [22.9, 21.6, 2], [27.9, 25.9, 2], [28.5, 16.2, 4], [37.3, 35.4, 6], [62.4, 24.4, 2], [306.7, 436.0, 2]], "BEB_cross_section_Å²": {"10 eV": 0.135, "12 eV": 0.772, "15 eV": 3.06, "20 eV": 7.19, "30 eV": 12.3, "50 eV": 16.1, "70 eV": 16.7, "100 eV": 15.9, "200 eV": 12.3, "500 eV": 7.01, "1000 eV": 4.21}, "its_peak": {"eV": 68, "Å²": 16.7}, "BEB_rate_coefficient_for_Maxwellian_electrons_m³_per_s": {"kT = 2 eV": {"value": 4.9e-16, "with_the_methods'_highest_and_lowest_ionisation_energies": [4.8e-16, 5.1e-16]}, "kT = 3 eV": {"value": 4e-15, "with_the_methods'_highest_and_lowest_ionisation_energies": [3.9e-15, 4.1e-15]}, "kT = 5 eV": {"value": 2.5e-14, "with_the_methods'_highest_and_lowest_ionisation_energies": [2.5e-14, 2.6e-14]}, "kT = 10 eV": {"value": 1.3e-13, "with_the_methods'_highest_and_lowest_ionisation_energies": [1.3e-13, 1.3e-13]}}, "on_G₀W₀'s_levels": {"G₀W₀_levels_[binding_eV,kinetic_eV,electrons,make-up]": [[9.5, 19.5, 2, "80% S 3p"], [9.9, 23.4, 2, "76% S 3p"], [11.7, 22.5, 4, "96% Cl 3p"], [11.9, 21.7, 4, "86% Cl 3p"], [12.1, 25.7, 2, "83% Cl 3p"], [12.6, 24.4, 2, "81% Cl 3p"], [12.9, 24.5, 2, "41% S 3p, 28% C 2p"], [15.4, 25.2, 4, "56% C 2p, 32% H 1s"], [20.0, 22.7, 2, "45% S 3s"], [24.0, 16.3, 4, "84% Cl 3s"], [24.2, 25.3, 2, "34% C 2s, 24% S 3s"], [33.7, 35.5, 6, "97% Y 4p"], [55.3, 24.5, 2, "98% Y 4s", "DFT's"], [280.7, 435.6, 2, "99% C 1s", "DFT's"]], "BEB_cross_section_Å²": {"10 eV": 0.109, "12 eV": 0.932, "15 eV": 3.87, "20 eV": 8.42, "30 eV": 14.1, "50 eV": 18.1, "70 eV": 18.6, "100 eV": 17.6, "200 eV": 13.4, "500 eV": 7.64, "1000 eV": 4.57}, "its_peak": {"eV": 66, "Å²": 18.6}, "BEB_rate_coefficient_for_Maxwellian_electrons_m³_per_s": {"kT = 2 eV": 6.1e-16, "kT = 3 eV": 4.9e-15, "kT = 5 eV": 3e-14, "kT = 10 eV": 1.5e-13}, "agreement": "Its first level, at 9.49 eV, is 2% above ωB97M-V's vertical ionisation energy. Its peak is 12% above that on Hartree–Fock's levels, and its rate at kT = 3 eV is 22% above theirs."}, "in_ωB97M-V": {"dipole_moment_D": 1.82, "mean_polarisability_Å³": 15.1}, "atoms_in_ωB97X-D3(BJ)_Å": "Y 0.000 0.000 0.000; Cl -0.119 0.816 -2.293; Cl -1.579 0.780 1.713; C 1.276 -1.796 2.280; S 1.794 -1.654 0.531; H 2.105 -1.505 2.924; H 0.416 -1.168 2.538; H 1.007 -2.830 2.488", "run_times": ["ωB97X-D3(BJ) relaxations of a neutral species, with its vibrations, and its single points in four functionals and with spin–orbit coupling, and its ions at that structure, its Hartree–Fock orbitals and its dipole in small fields, in PySCF (8 atoms): 467 s on 8 vCPUs (AMD EPYC).", "ωB97X-D3(BJ) single points of a neutral and its cation, with the neutral's Hartree–Fock orbitals and G0W0 levels, in PySCF (8 atoms): 54 s on 4 vCPUs (Intel Xeon)."]}